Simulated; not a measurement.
{"formula": "CoAl", "space_group": "Pm-3m", "property": "vacancy", "of": {"defect": "Al vacancy", "charge": 0}, "method": {"name": "r²SCAN supercell, relaxed in a fixed cell", "program": "dft", "known_error": "In 25 pure metals the vacancy's energy was 0.3 eV from the measured one on average and up to 1.1 eV off; no alloy or metallic compound was checked, and of magnetic compounds only two oxides, whose O vacancies were 0.3 and 0.9 eV too high."}, "notes": ["It is in an antiferromagnetic supercell of 64 atoms that repeats every 9.8 Å.", "In the compound the chemical potential of Al is at most its element's, and wherever it is lower, the vacancy costs less by as much.", "The remaining notes are on the crystal's structure and ground state.", "r²SCAN can give a metal moments that are too large, or that the real one lacks, and can choose the wrong order."], "caution": "The crystal's structure or ground state is in some doubt; see the notes after the results.", "structure": {"cell": {"a": 2.834}, "sites": [["Co", "1a", 0, 0, 0], ["Al", "1b", 0.5, 0.5, 0.5]], "relaxed_in": "r²SCAN", "starting_structure": "a calculated one from the Materials Project"}, "values": {"formation_energy_with_its_atom_put_in_its_element_eV": 3.71, "the_same_with_no_atom_moved_eV": 3.77, "element_as": "fcc Al (space group Fm-3m)", "change_of_net_moment_muB": 0.0}, "ground_state": {"method": "r²SCAN", "program": "dft", "energy_above_hull_meV_per_atom": 0, "magnetic_order": "antiferromagnetic"}, "notes_on_the_results": {"notes": ["Relaxing moves the nearest atoms: 8 Co by 0.01 Å inwards on average; 6 Al by 0.04 Å inwards on average.", "A learned potential (PET-OMat) gave DFT its first guess, and found no other low minimum by pushing the atoms around this vacancy.", "The remaining notes are on the crystal's structure and ground state.", "In its magnetic order, a distortion strains the crystal by up to 1.7%, which is averaged out in the structure that is given."]}, "run_times": {"this_property": ["The learned potential PET-OMat, relaxations of a supercell with a vacancy (63 atoms, 1 defect position): 22 s on 16 vCPUs (Intel Xeon).", "r²SCAN relaxation in a fixed cell, 2 runs (3×3×3 k-mesh, spin-polarised, 4 steps): 2.4 min (64 atoms) and 3.9 min (63 atoms) on 16 vCPUs (AMD EPYC).", "r²SCAN single point, 2 runs (4 atoms, spin-polarised): 12 s (432 k-points) and 28 s (3,072 k-points) on 4 vCPUs (AMD EPYC).", "r²SCAN single point, 2 runs (63 atoms, spin-polarised): 60 s (3×3×3 k-mesh) and 8.4 min (192 k-points) on 16 vCPUs (AMD EPYC).", "Together these used 4.3 vCPU-hours.", "Its runs, timed or not, include those on the perfect crystal, but not any shared ones behind its element's energy."]}}